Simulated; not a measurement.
{"formula": "TlSb(SO4)2", "space_group": "P-3", "property": "effective masses", "method": {"name": "r²SCAN without spin–orbit coupling or phonons, as the bare bands' conductivity masses, averaged over each edge's carriers at 300 K", "program": "The DFT code and BoltzTraP2 26.3.1"}, "notes": ["A carrier's mass is the harmonic mean over directions.", "The distance to the next band is the least at one k-point, among the states within 0.1 eV of the edge.", "Spin–orbit coupling on its heavy atoms can change the masses markedly.", "Coordinates of k are in the reciprocal axes of the conventional cell.", "The remaining notes are on the crystal's structure and ground state.", "The gap in r²SCAN is typically 20 to 30% too narrow, by our tests.", "With spin–orbit coupling a gap in r²SCAN is usually too narrow, so it needn't be nearer the real one than the gap without."], "caution": "Some of these results are doubtful; see the notes after them.", "structure": {"cell": {"a": 5.033, "c": 8.59}, "sites": [["Tl", "1a", 0, 0, 0], ["Sb", "1b", 0, 0, 0.5], ["S", "2d", "1/3", "2/3", 0.2735], ["O", "2d", "1/3", "2/3", 0.1043], ["O", "6g", 0.0611, 0.3822, 0.334]], "relaxed_in": "r²SCAN", "starting_structure": "a calculated one, made by putting other elements into a structure from the Materials Project or the Crystallography Open Database and relaxing it with the learned potential PET-OMat"}, "values": {"electron_mass_mₑ": 1.9, "electron_masses_by_direction_mₑ": {"in the ab plane": 2.1, "along c": 1.6}, "electron_density_of_states_mass_mₑ": 3.9, "effective_density_of_conduction_states_at_300_K_per_cm3": 2e+20, "conduction_bottom_at": "M", "distance_to_the_next_conduction_band_eV": 0.12, "hole_mass_mₑ": 14, "hole_masses_by_direction_mₑ": {"in the ab plane": 14, "along c": 12}, "hole_density_of_states_mass_mₑ": 23, "effective_density_of_valence_states_at_300_K_per_cm3": 2.7e+21, "valence_top_at": "near k = (0.32, −0.2, 0.23)", "distance_to_the_next_valence_band_eV": 0.82}, "ground_state": {"method": "r²SCAN", "program": "dft", "energy_above_hull_meV_per_atom": 34, "magnetic_order": "none"}, "notes_on_the_results": {"notes": ["HSE06 puts the valence top near k = (0.28, 0.35, 0.31), so the holes' masses may differ from these.", "With spin–orbit coupling the conduction bottom is at Γ, so the electrons' masses may differ from these.", "The remaining notes are on the crystal's structure and ground state.", "The crystal lies 34 meV per atom above another structure of this formula, one built by analogy with a form of TlBiS₂O₈, in space group C2/c."], "on_the_method": {"known_error": "We have no test on bands as narrow as its holes', whose masses depend strongly on the functional, and whose real carriers often hop as small polarons."}}, "run_times": {"this_property": ["r²SCAN single point with band energies, 3 runs (12 atoms, 75 k-points): from 7 s (bands at 82 k-points) to 14 s (bands at 56 k-points) on 4 vCPUs, summing to 28 s.", "r²SCAN single point with band energies, 3 runs (12 atoms, 75 k-points): from 6 s (bands at 280 k-points) to 11 s (bands at 320 k-points) on 16 vCPUs, summing to 23 s.", "BoltzTraP2, band interpolation and Boltzmann transport (12 atoms, 4 bands, 382 irreducible k-points): 8 s on 4 vCPUs (AMD EPYC).", "Together these used 8.5 vCPU-minutes."]}}